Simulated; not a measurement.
{"formula": "Hf2Zr3Ni2", "space_group": "C2/m", "property": "orbital make-up of the electronic states", "method": {"name": "r²SCAN, with Löwdin's projections of the states", "program": "our DFT code", "known_error": "In our tests on 61 crystals, our DFT code and VASP agreed within 0.05 eV on a centre and 1 point on a share nine times in ten, but another choice of orbitals often changes a share by 10 to 60% of itself, and typically moves a centre by 0.1 eV, or by 0.3 for an early metal's d and 0.7 for a metal's p."}, "notes": ["Our DFT code projects the states on free atoms' orbitals, made orthogonal by Löwdin's method, and our own script averages over energy, so counts and shares are approximate.", "A shell's centre is the mean energy of the middle 80% of its filled states, over all its element's atoms, and its marks are the means around their 10% and 90% points. Its count includes its share of the bonds, so a formally empty shell has one too.", "Energies are from the Fermi level, and states are counted down to −12 eV, or −17 for Hf 5d and Zr 4d. A shell may have gaps between its marks, so its centre is a mean and needn't be a level. Weight in a distant band can pull a mark far out, and the centre too.", "Densities of states are of both spins, and are converged to about 5%, except beside narrow peaks and in dips. Those at the Fermi level are averaged over about 0.1 eV, so beside a steep edge they take in its tail.", "The rest of the states lies in shells that aren't named, such as most elements' outer s, or in no orbital, as between the atoms. Most metals' empty p shells aren't projected on, so their neighbours' counts and shares take in part of that weight.", "These states are calculated without spin–orbit coupling, which would split Hf 5d."], "structure": {"cell": {"a": 11.01, "b": 3.244, "c": 8.244, "beta": 113.45}, "sites": [["Hf", "4i", 0.3371, 0, 0.1818], ["Zr", "2a", 0, 0, 0], ["Zr", "4i", 0.1111, 0, 0.4415], ["Ni", "4i", 0.3379, 0, 0.777]], "relaxed_in": "r²SCAN", "starting_structure": "a calculated one from the Alexandria database"}, "values": {"filled_shells": {"Hf 5d": {"electrons_per_atom": 3.0, "centre_eV": -1.68, "lower_mark_eV": -3.6, "upper_mark_eV": -0.2}, "Zr 4d": {"electrons_per_atom": 3.2, "centre_eV": -1.84, "lower_mark_eV": -3.7, "upper_mark_eV": -0.3}, "Ni 3d": {"electrons_per_atom": 8.8, "centre_eV": -2.62, "lower_mark_eV": -3.3, "upper_mark_eV": -1.5}}, "states_at_the_fermi_level_per_eV_per_atom": 0.96, "mean_states_per_eV_per_atom_in_ranges_from_the_fermi_level": {"−1.5 to 0 eV": 1.0, "−0.3 to 0 eV": 1.07, "0 to 0.3 eV": 0.88, "0 to 1.5 eV": 1.02}, "shares_at_the_fermi_level_percent": {"Zr 4d": 38, "Hf 5d": 33, "Ni 3d": 11, "the rest": 17}, "states_at_the_fermi_level_per_eV_per_atom_of_its_element": {"Hf 5d": 1.12, "Zr 4d": 0.85, "Ni 3d": 0.38}}, "ground_state": {"method": "r²SCAN", "program": "our DFT code", "energy_above_hull_meV_per_atom": 48, "magnetic_order": "none"}, "notes_on_the_results": {"notes": ["Within 1.5 eV of the Fermi level the density of states, per eV and atom and averaged over about 0.1 eV, is highest (1.32) at +1.10 eV. Within 1.5 eV of the Fermi level it is lowest (0.71) at −1.25 eV."]}, "run_times": {"this_property": ["Our DFT code, r²SCAN single point with density of states (7 atoms, 12×12×12 k-mesh, 22×22×22 k-mesh for the density of states): 2.3 min on 16 vCPUs (AMD EPYC)."]}}